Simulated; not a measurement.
{"formula": "MgGeTe2", "space_group": "R-3m", "property": "point defect", "of": {"defect": "interstitial H"}, "method": {"name": "DD-RSH-CAM supercell at one k-point, with the atoms held where r²SCAN+rVV10 left them after a search in PBEsol, and corrected for its size", "program": "VASP 6.6.1, with our DFT code for the band gap and the permittivities, and pydefect 0.10.1 for the correction", "known_error": "Hydrogen's levels were 0.13 eV from measured ones on average in eight semiconductors."}, "notes": ["Only its likeliest places were calculated, so a lower one may have been missed. Only the nearest neighbours are listed, so longer bonds may be left out."], "caution": "The crystal's structure or ground state is in some doubt; see the notes after the results.", "values": {"host_band_gap_eV": 0.51, "stable_charges": [1, -1], "transition_levels": [{"charges": "+1/-1", "above_valence_band_eV": 0.19, "below_conduction_band_eV": 0.31}]}, "structure": {"cell": {"a": 4.226, "c": 20.531}, "sites": [["Mg", "3a", 0, 0, 0], ["Ge", "3b", 0, 0, 0.5], ["Te", "6c", 0, 0, 0.2508]], "relaxed_in": "r²SCAN+rVV10", "starting_structure": "a calculated one from the Alexandria database"}, "ground_state": {"method": "r²SCAN+rVV10", "program": "our DFT code", "energy_above_hull_meV_per_atom": 80, "magnetic_order": "none"}, "notes_on_the_results": {"notes": ["Charges from +1 to −1 were calculated, in a supercell of 48 atoms whose images lie 11.1 Å apart. There, at one mean-value k-point, away from Γ, VASP relaxed eleven defect structures with PBEsol, and then, with r²SCAN+rVV10, the best at each charge that the defect held. A relaxation stops, often at its first step in the second functional, once it is predicted to gain under 4 meV more in the first or 8 meV in the second, and that gain is counted. One that runs out of steps may have up to 50 meV left. The size correction (after Kumagai and Oba) uses a static permittivity of 61 to over 200 by axis.", "VASP then ran DD-RSH-CAM on two of the defect's structures and on the perfect cell, with the atoms held. Those are the states that were stable in r²SCAN or might become so, and the hybrid hasn't tested any other charge. The valence-band top is the perfect cell's highest level, moved by r²SCAN's step from its k-point to the true top, and the gap of 0.5 eV is DD-RSH-CAM's by our DFT code. These values leave out spin–orbit coupling, which narrows the ground state's gap by 0.07 eV. DD-RSH-CAM's share of exact exchange falls from 100% at short range to 6% at long range, which is the inverse of the crystal's electronic permittivity, and is half way between at 0.4 Å.", "As the Fermi level rises through the gap, the defect's charge goes from +1 to −1. (+1/−1) lies 0.19 eV above the valence-band top and 0.31 eV below the conduction-band bottom. It takes more than one electron at once (negative U), and there the charge 0 lies 0.19 eV higher by a hydrogen-like estimate.", "Counting from the valence-band top, the study from r²SCAN+rVV10's energies, in HSE06's gap of 0.6 eV, has (+1/−1) at 0.31 eV. That puts (+1/−1) 0.32 eV below HSE06's conduction-band bottom.", "At a charge of +1, it has 1 Te at 1.81 Å. At a charge of −1, it has 1 Ge at 1.59 Å.", "The remaining notes are on the crystal's structure and ground state.", "In r²SCAN+rVV10, a gap as narrow as this crystal's is often half the real one, or less."]}, "run_times": {"this_property": ["Our DFT code, r²SCAN DFPT permittivity and Born charges with their ground state (4 atoms, 196 k-points, 784-point k-mesh for the density and further k-points of its own for the field's response): 62 s on 4 vCPUs (Intel Xeon).", "Our DFT code, RPA@r²SCAN dielectric matrix at one q-point with its ground state (4 atoms, 4 k-points, 950 empty bands, 150 eV screening cutoff): 7 s on 16 vCPUs (Intel Xeon).", "Our DFT code, DD-RSH-CAM single point (4 atoms, 196 k-points): 55 s on 16 vCPUs (Intel Xeon).", "Our DFT code, DD-RSH-CAM's screened stand-in single point with band energies (4 atoms, 196 k-points, bands at 7 k-points): 2.4 min on 16 vCPUs (Intel Xeon).", "Our DFT code, r²SCAN single point, 2 runs (4 atoms): 5 s (108 k-points) and 5 s (392 k-points) on 4 vCPUs (AMD EPYC).", "Our DFT code, r²SCAN single point with band energies, 5 runs (4 atoms): from 5 s (242 k-points, bands at 19 k-points) to 9 s (242 k-points, bands at 150 k-points) on 4 vCPUs, summing to 33 s.", "Our DFT code, HSE06 single point with band energies (4 atoms, 196 k-points, bands at 7 k-points): 70 s on 16 vCPUs (Intel Xeon).", "Our DFT code, r²SCAN DFPT Γ-point phonons, permittivity and Born charges with their ground state (4 atoms, 196 k-points, 784-point k-mesh for the density and further k-points of its own for the field's response): 92 s on 4 vCPUs (Intel Xeon).", "Our DFT code, r²SCAN DFPT Γ-point phonons with their ground state (4 atoms, 500 k-points): 17 s on 16 vCPUs (Intel Xeon).", "pydefect, finite-size charge corrections, 14 runs: 2 to 3 s each on 4 vCPUs (AMD EPYC), summing to 34 s.", "Its runs, timed or not, include those on the perfect crystal, and the semilocal search for the defect's structures."]}}